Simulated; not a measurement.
{"formula": "NiSnSbO6", "space_group": "C2/c", "property": "electric field gradients and quadrupole couplings", "method": {"name": "r²SCAN+U (U = 2.4 eV on Ni)", "program": "our DFT code", "known_error": "In our tests on 74 crystals, none a known magnet or with a U, 83 quadrupole couplings lay typically 10% from the measured ones, but small ones can be far off, and in four salts with nearly degenerate d orbitals Fe's Mössbauer splittings were mostly 1.6 to 3 times too large."}, "notes": ["The gradients are for atoms at rest. Vzz is the tensor's principal value of largest size. A coupling is the size of eQVzz/h, for the isotope's tabulated quadrupole moment Q (Stone, IAEA, INDC(NDS)-0833, 2021). A site's number counts its element's sites in the structure's order.", "Spin–orbit coupling is left out, which can move the gradients at and beside Sn and Sb. In our tests it moved some heavy elements' by next to nothing, and Bi's in Bi₂Se₃ by over half.", "The gradient at Ni is less sure than the known error says. In our repeats of gradients over 0.3 × 10²¹ V/m² that passed our other checks, our DFT code's and VASP's sizes differed by over a quarter at 17 of 48 sites of Ni and 12 of 44 of Ir, against 4% of all others.", "The gradients are those of the magnetic state, whose order, uneven filling of the orbitals or slight distortion can give a site a gradient or an asymmetry that the structure's symmetry forbids. Where it makes a site's atoms differ, the largest is given. An NQR line leaves out the hyperfine field of that order, which would split it.", "The remaining notes are on the crystal's structure and ground state.", "In our tests on oxides, the gap in r²SCAN with a U missed measured ones by 0.5 eV on average, and was about as often too wide as too narrow.", "r²SCAN+U can choose the wrong magnetic order, or give one to a crystal that really has none."], "caution": "Some of these results are doubtful; see the notes after them.", "structure": {"cell": {"a": 5.377, "b": 9.015, "c": 8.562, "beta": 94.18}, "sites": [["Ni", "4a", 0, 0, 0], ["Sn", "4e", 0, 0.3281, 0.25], ["Sb", "4e", 0, 0.6733, 0.25], ["O", "8f", 0.1322, 0.4945, 0.6176], ["O", "8f", 0.1582, 0.1702, 0.63], ["O", "8f", 0.1736, 0.1641, 0.1313]], "relaxed_in": "r²SCAN+U (U = 2.4 eV on Ni)", "starting_structure": "a calculated one from the Alexandria database"}, "values": {"sites": {"Ni": {"Vzz_1e21_V_per_m2": 8.09, "asymmetry": 0.09, "isotope": "61Ni", "quadrupole_coupling_size_MHz": 31.7, "highest_NQR_line_MHz": 15.9}, "Sn": {"Vzz_1e21_V_per_m2": 8.58, "asymmetry": 0.86}, "Sb": {"Vzz_1e21_V_per_m2": -7.18, "asymmetry": 0.9, "Vzz_axis": "at 19° to its shortest bond (to O)", "isotope": "121Sb", "quadrupole_coupling_size_MHz": 94.3, "highest_NQR_line_MHz": 25.4}, "O1": {"Vzz_1e21_V_per_m2": 4.52, "asymmetry": 0.74, "isotope": "17O", "quadrupole_coupling_size_MHz": 2.8, "highest_NQR_line_MHz": 0.773}, "O2": {"Vzz_1e21_V_per_m2": -10.2, "asymmetry": 0.38, "isotope": "17O", "quadrupole_coupling_size_MHz": 6.29, "highest_NQR_line_MHz": 1.84}, "O3": {"Vzz_1e21_V_per_m2": -9.3, "asymmetry": 0.58, "isotope": "17O", "quadrupole_coupling_size_MHz": 5.76, "highest_NQR_line_MHz": 1.63}}}, "ground_state": {"method": "r²SCAN+U", "program": "our DFT code", "energy_above_hull_meV_per_atom": 207, "magnetic_order": "antiferromagnetic", "kind_of_order_is_decided_in_this_method": false}, "notes_on_the_results": {"notes": ["By Löwdin's projections, Sb's p orbital along the axis of Vzz holds 0.58 electrons, and the two across it 0.59 each on average. These counts move charge from anions to cations, so they compare only between sites with like neighbours, and to about 0.03 electron. In our tests an imbalance of under 0.2 electron followed the gradient poorly.", "Where the asymmetry is near 1, Vzz's sign and axis say little.", "The remaining notes are on the crystal's structure and ground state.", "The crystal's relaxation began in space group P-31c with 18 atoms in the primitive cell, and didn't keep that symmetry.", "Against the structure on which the magnetic orders were first compared, the lowest one's relaxation strains the crystal by up to 4.7% and shifts atoms by up to 0.16 Å."]}, "run_times": {"this_property": ["Our DFT code, r²SCAN+U single point with electric field gradients (36 atoms, 300 k-points, spin-polarised): 1.7 min on 16 vCPUs (AMD EPYC).", "Our DFT code, r²SCAN+U single point (36 atoms, 300 k-points, spin-polarised): 2.6 min on 16 vCPUs (AMD EPYC).", "Together these used 68 vCPU-minutes."]}}